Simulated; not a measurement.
{"material": "P6₃/mmc Ta₄AlC₃(0001) on Fm-3m LaTe(100)", "family": "joints between two conductors", "design": {"substrate": "LaTe", "film": "Ta4AlC3", "fit": 1}, "method": "One abrupt interface between two stoichiometric slabs in vacuum, at 0 K, with the film strained to the substrate. Indices are on the axes of each space group's standard setting. Each crystal was relaxed beforehand in r²SCAN+rVV10 in VASP. The learned potential PET-MAD ranked its faces and endings, and with D3 chose the arrangement, and but for magnetic metals and some other magnets set the film's thinning and inner displacements and each slab's far face, which DFT holds as they are. r²SCAN+rVV10 in our DFT code (PAW, 480 eV, dipole correction) relaxed up to 6 Å on each side of the interface, and the same atoms of each slab alone, for up to three pairs of endings. The values are those of the pair with the highest work of separation less the cost of its two cuts, which is the potential's less what the bare slabs gain in DFT.", "check_against_measurements": {"summary": "The works were compared with published values for 30 pairs. The 6 pairs of solid elements, whose values rest on estimated surface energies, were 0.27 J/m² off (root mean square), but the 24 of a metal on a carbide, nitride or boride, mostly measured as liquid drops and then raised by 28% (the median by which the solid metals' calculated surface energies exceed their liquids' measured surface tensions), were 1.3 J/m² too high on average, and their differences hardly beat predicting none (1.15 against 1.26 J/m²). The work functions of 41 faces, nearly all of elements, were 0.31 eV off, and 0.11 eV too low on average. Works between other compounds, and the distance, are unchecked. About a fifth of the library was added after this comparison: most of its magnets, ordered alloys and semimetals, every crystal of over 24 atoms, and those with Pr, Nd or a noble gas.", "properties": {"work of separation": {"bar": "missed, with an error in a change of 1.18 J/m², against a bar of 0.45 and 1.44 for predicting no change", "least_change_taken_as_resolved": "1.45 J/m²"}, "contact potential": {"bar": "missed, with an error in a change of 0.41 eV, against a bar of 0.30 and 0.82 for predicting no change", "least_change_taken_as_resolved": "0.45 eV"}}}, "warnings": ["Nothing tests how far the two crystals would react in time, or whether this interface could be grown. Other faces, endings or oxygen contents can give very different values."], "substrate": {"formula": "LaTe", "space_group": "Fm-3m", "lattice_lengths_A": [6.466, 6.466, 6.466], "face": "(100)", "cells_in_the_ending": 1, "outer_planes_before_relaxing": "LaTe, LaTe at 3.2 Å", "on_the_relaxed_bare_face": "each element's outermost atom lies at a depth of 0.0 Å for Te and 0.4 Å for La", "bare_work_function_eV": 2.76}, "film": {"formula": "Ta4AlC3", "space_group": "P6_3/mmc", "lattice_lengths_A": [3.118, 3.118, 24.13], "face": "(0001)", "cells_in_the_ending": 1, "outer_planes_before_relaxing": "Ta, C at 1.2 Å, Ta at 2.5 Å", "on_the_relaxed_bare_face": "each element's outermost atom lies at a depth of 0.0 Å for Ta, 1.1 Å for C and 9.7 Å for Al", "note": "The lattice lengths are the unstrained crystal's, and the bare levels the strained film's.", "bare_work_function_eV": 4.94}, "fit": "12 cells of Ta₄AlC₃(0001) on 5 of LaTe(100), with [11-20] along [001], in 104.5 Å² and 136 atoms; the film is strained by +3.7% and −0.2% in the plane and −1.4% along its normal", "values": {"work_of_separation_J_per_m2": 1.99, "shortest_distance_across_A": 2.87, "contact_potential_eV": 2.18}, "standard_errors": {}, "definitions": {"work_of_separation_J_per_m2": "The energy to part the interface into two relaxed slabs, with the film still strained.", "shortest_distance_across_A": "The shortest distance between an atom of the substrate and one of the film.", "contact_potential_eV": "The film's work function less the substrate's, on the bare faces that join."}, "search": ["the learned potential PET-MAD, with D3's dispersion, relaxed 32 placings of 2 pairs of endings, and has a work of separation of 2.12 J/m² for this one", "LaTe ends, before relaxing and in one cell of its face, in LaTe, LaTe at 3.2 Å", "Ta₄AlC₃ ends, before relaxing and in one cell of its face, in Ta, C at 1.2 Å, Ta at 2.5 Å"], "other_endings": ["in the same DFT with Ta₄AlC₃ ending in Al, Ta at 2.2 Å, which ranks 0.45 J/m² behind: contact potential +1.63 eV and work of separation 1.54 J/m², with a bare work function of 4.40 eV for Ta₄AlC₃ and Al–La nearest across (its joined cell's furthest atom, of Al, moved 0.83 Å)"], "bonding": "shortest distance across 2.87 Å (Ta–Te, the film's atom first); contacts within 1.17 times their covalent radii and 0.7 Å of both atoms' shortest: Ta–Te 10.5 per nm² at 2.87–3.21 Å, Ta–La 10.5 per nm² at 2.91–3.59 Å", "structure": {"cell_A": [[4.572, 4.572, 0.0], [-13.717, 9.145, 0.0], [0.0, 0.0, 35.84]], "symbols": "La Te La Te La Te La Te La Te La Te La Te La Te La Te La Te La Te La Te La Te La Te La Te La Te La Te La Te La Te La Te Al Ta C Ta C Ta C Ta Al Ta C Ta C Ta C Ta Al Ta C Ta C Ta C Ta Al Ta C Ta C Ta C Ta Al Ta C Ta C Ta C Ta Al Ta C Ta C Ta C Ta Al Ta C Ta C Ta C Ta Al Ta C Ta C Ta C Ta Al Ta C Ta C Ta C Ta Al Ta C Ta C Ta C Ta Al Ta C Ta C Ta C Ta Al Ta C Ta C Ta C Ta", "substrate_atoms": 40, "positions_from_the_learned_potential_A": [[-6.84, 11.42, 7.21], [-9.13, 9.14, 6.8], [-9.14, 9.14, 10.13], [-6.85, 11.43, 10.29], [-6.95, 11.35, 13.54], [-9.23, 9.09, 13.32], [-9.47, 8.97, 16.48], [-7.07, 11.15, 16.77], [-2.27, 6.85, 7.21], [-4.56, 4.56, 6.8], [-4.56, 4.57, 10.13], [-2.28, 6.85, 10.29], [-2.16, 7.0, 13.37], [-4.46, 4.7, 13.5], [-4.39, 4.74, 16.83], [-2.12, 7.04, 16.43], [-6.84, 6.85, 7.21], [-4.56, 9.14, 6.8], [-4.56, 9.14, 10.13], [-6.85, 6.85, 10.29], [-6.89, 6.91, 13.53], [-4.57, 9.16, 13.34], [-4.38, 9.28, 16.52], [-6.8, 7.13, 17.0], [-11.42, 11.42, 7.21], [-13.7, 9.14, 6.8], [-9.14, 13.71, 10.13], [-11.42, 11.43, 10.29], [2.18, 2.18, 13.54], [-9.23, 13.63, 13.32], [-9.32, 13.4, 16.48], [2.01, 2.08, 16.79], [-2.27, 2.28, 7.21], [0.02, 4.56, 6.8], [0.01, 4.57, 10.13], [-2.28, 2.28, 10.29], [-2.23, 2.29, 13.56], [0.03, 4.59, 13.34], [0.11, 4.77, 16.51], [-2.04, 2.35, 16.97], [-8.74, 6.9, 29.04], [-5.94, 10.96, 26.87], [-4.67, 9.68, 25.7], [-8.72, 6.87, 24.43], [-5.92, 10.92, 23.13], [-4.63, 9.64, 21.81], [-8.69, 6.82, 20.55], [-5.86, 10.9, 19.38], [-6.45, 9.18, 29.04], [-8.23, 8.67, 26.87], [-6.95, 7.39, 25.7], [-6.44, 9.16, 24.43], [-8.21, 8.65, 23.13], [-6.92, 7.38, 21.85], [-6.38, 9.14, 20.53], [-8.18, 8.58, 19.44], [-5.69, 6.13, 29.04], [-7.47, 5.62, 26.87], [-6.19, 4.34, 25.7], [-5.68, 6.11, 24.43], [-7.45, 5.6, 23.14], [-6.19, 4.27, 21.85], [-5.66, 6.08, 20.63], [-7.37, 5.54, 19.42], [-0.36, 7.66, 29.04], [-2.13, 7.15, 26.87], [-0.85, 5.87, 25.7], [-0.34, 7.64, 24.43], [-2.1, 7.1, 23.15], [-0.82, 5.82, 21.82], [-0.35, 7.56, 20.59], [-2.08, 7.07, 19.28], [-3.41, 8.42, 29.04], [-5.18, 7.91, 26.87], [-3.9, 6.63, 25.7], [-3.39, 8.4, 24.43], [-5.16, 7.88, 23.14], [-3.85, 6.62, 21.85], [-3.35, 8.35, 20.53], [-5.13, 7.81, 19.41], [-2.64, 5.37, 29.04], [-4.42, 4.86, 26.87], [-3.14, 3.58, 25.7], [-2.63, 5.35, 24.43], [-4.4, 4.83, 23.15], [-3.1, 3.53, 21.87], [-2.56, 5.35, 20.59], [-4.36, 4.78, 19.61], [-1.88, 2.32, 29.04], [0.91, 6.39, 26.87], [2.19, 5.1, 25.7], [-1.86, 2.3, 24.43], [0.95, 6.34, 23.14], [2.22, 5.06, 21.83], [-1.84, 2.26, 20.59], [0.95, 6.36, 19.42], [0.4, 4.61, 29.04], [-1.37, 4.1, 26.87], [-0.09, 2.82, 25.7], [0.42, 4.59, 24.43], [-1.34, 4.06, 23.14], [-0.05, 2.79, 21.82], [0.44, 4.56, 20.55], [-1.37, 4.03, 19.42], [1.17, 1.56, 29.04], [-0.61, 1.05, 26.87], [-13.05, 8.91, 25.7], [1.18, 1.54, 24.43], [-0.58, 1.01, 23.13], [-12.99, 8.88, 21.81], [1.2, 1.52, 20.52], [-0.59, 1.0, 19.42], [-7.22, 12.23, 29.04], [-8.99, 11.72, 26.87], [-7.71, 10.44, 25.7], [-7.2, 12.21, 24.43], [-8.96, 11.69, 23.12], [-7.67, 10.42, 21.81], [-7.15, 12.2, 20.5], [-8.9, 11.65, 19.38], [3.45, 3.85, 29.04], [1.68, 3.34, 26.87], [-10.76, 11.2, 25.7], [3.47, 3.83, 24.43], [1.71, 3.3, 23.13], [-10.73, 11.18, 21.8], [3.52, 3.79, 20.53], [1.73, 3.31, 19.39], [-9.5, 9.94, 29.04], [-11.28, 9.43, 26.87], [-10.0, 8.15, 25.7], [-9.49, 9.92, 24.43], [-11.25, 9.4, 23.12], [-9.99, 8.11, 21.81], [-9.46, 9.88, 20.54], [-11.23, 9.43, 19.35]], "relaxed_positions_A": [[-6.84, 11.42, 7.21], [-9.13, 9.14, 6.8], [-9.14, 9.14, 10.13], [-6.85, 11.43, 10.29], [-6.91, 11.38, 13.59], [-9.18, 9.09, 13.33], [-9.43, 8.94, 16.52], [-7.07, 11.18, 16.83], [-2.27, 6.85, 7.21], [-4.56, 4.56, 6.8], [-4.56, 4.57, 10.13], [-2.28, 6.85, 10.29], [-2.22, 6.91, 13.42], [-4.51, 4.62, 13.45], [-4.46, 4.69, 16.72], [-2.16, 6.99, 16.51], [-6.84, 6.85, 7.21], [-4.56, 9.14, 6.8], [-4.56, 9.14, 10.13], [-6.85, 6.85, 10.29], [-6.87, 6.89, 13.64], [-4.57, 9.15, 13.37], [-4.41, 9.28, 16.59], [-6.78, 7.09, 17.03], [-11.42, 11.42, 7.21], [-13.7, 9.14, 6.8], [-9.14, 13.71, 10.13], [-11.42, 11.43, 10.29], [2.26, 2.22, 13.6], [-9.18, 13.67, 13.33], [-9.28, 13.45, 16.52], [2.1, 2.08, 16.85], [-2.27, 2.28, 7.21], [0.02, 4.56, 6.8], [0.01, 4.57, 10.13], [-2.28, 2.28, 10.29], [-2.24, 2.27, 13.63], [0.02, 4.57, 13.36], [0.15, 4.73, 16.59], [-2.05, 2.36, 17.02], [-8.73, 6.89, 29.14], [-5.94, 10.95, 26.97], [-4.66, 9.67, 25.8], [-8.71, 6.87, 24.53], [-5.91, 10.93, 23.21], [-4.64, 9.65, 21.87], [-8.69, 6.84, 20.61], [-5.87, 10.9, 19.44], [-6.44, 9.18, 29.14], [-8.22, 8.67, 26.97], [-6.94, 7.38, 25.8], [-6.43, 9.15, 24.53], [-8.2, 8.65, 23.21], [-6.92, 7.37, 21.91], [-6.38, 9.13, 20.6], [-8.15, 8.59, 19.48], [-5.68, 6.13, 29.14], [-7.46, 5.62, 26.97], [-6.18, 4.34, 25.8], [-5.67, 6.11, 24.53], [-7.44, 5.6, 23.22], [-6.17, 4.3, 21.91], [-5.65, 6.08, 20.67], [-7.38, 5.55, 19.47], [-0.35, 7.65, 29.14], [-2.12, 7.14, 26.97], [-0.85, 5.86, 25.8], [-0.33, 7.63, 24.53], [-2.1, 7.11, 23.22], [-0.83, 5.83, 21.88], [-0.36, 7.56, 20.65], [-2.09, 7.09, 19.38], [-3.4, 8.41, 29.14], [-5.17, 7.9, 26.97], [-3.89, 6.62, 25.8], [-3.38, 8.39, 24.53], [-5.15, 7.88, 23.22], [-3.86, 6.61, 21.91], [-3.35, 8.36, 20.62], [-5.13, 7.8, 19.47], [-2.63, 5.37, 29.14], [-4.41, 4.86, 26.97], [-3.13, 3.57, 25.8], [-2.62, 5.34, 24.53], [-4.39, 4.83, 23.23], [-3.11, 3.54, 21.92], [-2.55, 5.36, 20.64], [-4.35, 4.78, 19.62], [-1.87, 2.32, 29.14], [0.92, 6.38, 26.97], [2.2, 5.1, 25.8], [-1.85, 2.3, 24.53], [0.95, 6.34, 23.23], [2.22, 5.08, 21.89], [-1.84, 2.27, 20.66], [0.97, 6.37, 19.47], [0.41, 4.6, 29.14], [-1.36, 4.09, 26.97], [-0.08, 2.81, 25.8], [0.43, 4.58, 24.53], [-1.33, 4.06, 23.23], [-0.06, 2.79, 21.89], [0.44, 4.57, 20.61], [-1.36, 4.02, 19.48], [1.18, 1.56, 29.14], [-0.6, 1.05, 26.97], [-13.04, 8.91, 25.8], [1.19, 1.53, 24.53], [-0.57, 1.02, 23.21], [-13.0, 8.89, 21.87], [1.2, 1.53, 20.59], [-0.59, 1.03, 19.47], [-7.21, 12.22, 29.14], [-8.98, 11.71, 26.97], [-7.7, 10.43, 25.8], [-7.19, 12.2, 24.53], [-8.96, 11.69, 23.2], [-7.68, 10.42, 21.87], [-7.16, 12.21, 20.56], [-8.9, 11.66, 19.43], [3.46, 3.84, 29.14], [1.69, 3.33, 26.97], [-10.75, 11.19, 25.8], [3.48, 3.82, 24.53], [1.71, 3.3, 23.21], [-10.73, 11.18, 21.86], [3.52, 3.81, 20.6], [1.74, 3.31, 19.45], [-9.49, 9.94, 29.14], [-11.27, 9.43, 26.97], [-9.99, 8.15, 25.8], [-9.48, 9.92, 24.53], [-11.24, 9.4, 23.21], [-9.97, 8.12, 21.86], [-9.45, 9.89, 20.6], [-11.23, 9.43, 19.42]], "largest_force_eV_per_A": 0.05}, "run_times": ["structure search with the learned potential PET-MAD and D3 (136 atoms): 217 s on 16 vCPUs (AMD EPYC).", "r²SCAN+rVV10 relaxation of a slab in our DFT code, 5 runs (40 to 136 atoms): 38 to 1,011 s each on 16 vCPUs (AMD EPYC, Intel Xeon).", "r²SCAN+rVV10 single point of a slab in our DFT code, 5 runs (40 to 136 atoms): 24 to 272 s each on 16 vCPUs (AMD EPYC)."]}